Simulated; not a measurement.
{"formula": "NbO2F", "space_group": "Cc", "property": "electric field gradients and quadrupole couplings", "method": {"name": "r²SCAN", "program": "dft", "known_error": "In our tests on 74 crystals, 83 quadrupole couplings of various elements lay typically 10% from the measured ones, and within 25% four times in five, though small ones can be far off."}, "notes": ["The gradients are for atoms at rest. Vzz is the tensor's principal value of largest size. A coupling is the size of eQVzz/h, for the isotope's tabulated quadrupole moment Q (Stone, IAEA, INDC(NDS)-0833, 2021). A site's number counts its element's sites in the structure's order.", "The remaining notes are on the crystal's structure and ground state.", "The gap in r²SCAN is typically 20 to 30% too narrow, by our tests."], "caution": "Some of these results are doubtful; see the notes after them.", "structure": {"cell": {"a": 9.389, "b": 5.545, "c": 5.595, "beta": 125.55}, "sites": [["Nb", "4a", 0, 0.2183, 0], ["O", "4a", 0.0391, 0.0274, 0.7668], ["O", "4a", 0.2614, 0.3016, 0.2713], ["F", "4a", 0.4859, 0.0246, 0.7671]], "relaxed_in": "r²SCAN", "starting_structure": "a calculated one from the Materials Project"}, "values": {"sites": {"Nb": {"Vzz_1e21_V_per_m2": -14.7, "asymmetry": 0.17, "Vzz_axis": "towards a neighbouring O", "isotope": "93Nb", "quadrupole_coupling_size_MHz": 114, "highest_NQR_line_MHz": 18.9}, "O1": {"Vzz_1e21_V_per_m2": -2.89, "asymmetry": 0.57, "isotope": "17O", "quadrupole_coupling_size_MHz": 1.79, "highest_NQR_line_MHz": 0.508}, "O2": {"Vzz_1e21_V_per_m2": 1.06, "asymmetry": 0.87, "isotope": "17O", "quadrupole_coupling_size_MHz": 0.654, "highest_NQR_line_MHz": 0.177}, "F": {"Vzz_1e21_V_per_m2": 9.65, "asymmetry": 0.3}}}, "ground_state": {"method": "r²SCAN", "program": "dft", "energy_above_hull_meV_per_atom": 37, "magnetic_order": "none"}, "notes_on_the_results": {"notes": ["By Löwdin's projections, Nb's d orbitals hold 2.90 electrons, and dxy + dx²−y² − (dxz + dyz)/2 − dz² is −0.17, with z along the axis of Vzz. These counts move charge from anions to cations, so they compare only between sites with like neighbours, and to about 0.03 electron. A positive imbalance makes Vzz more positive, but uneven p orbitals, which aren't counted, often outweigh it.", "Where the asymmetry is near 1, Vzz's sign and axis say little.", "The remaining notes are on the crystal's structure and ground state.", "The crystal lies 37 meV per atom above another structure of this formula, one from our own calculations in space group P3_121."]}, "run_times": {"this_property": ["r²SCAN single point with electric field gradients (8 atoms, 7×7×7 k-mesh): 13 s on 4 vCPUs (AMD EPYC).", "r²SCAN single point (8 atoms, 7×7×7 k-mesh): 19 s on 4 vCPUs (AMD EPYC).", "Together these used 2.1 vCPU-minutes."]}}